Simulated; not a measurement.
{"formula": "Mg2O(SO4)", "space_group": "C2/m", "property": "band gap under pressure", "method": {"name": "r²SCAN, from cells of slightly less and more volume with the shape and atoms relaxed, at 0 K", "program": "dft", "known_error": "In our tests of r²SCAN on nine mostly stiff crystals without moments, the gap's dE/d ln V was on average 1.0 eV from the measured one and its dE/dP 7 meV per GPa, though a soft crystal's error per GPa can be many times that."}, "notes": ["The remaining notes are on the crystal's structure and ground state.", "The gap in r²SCAN is typically 20 to 30% too narrow, by our tests."], "caution": "Some of these results are doubtful; see the notes after them.", "structure": {"cell": {"a": 9.616, "b": 6.316, "c": 7.85, "beta": 122.18}, "sites": [["Mg", "4e", 0.25, 0.25, 0], ["Mg", "4i", 0.0714, 0, 0.2095], ["S", "4i", 0.3839, 0, 0.7054], ["O", "4i", 0.1578, 0, 0.0384], ["O", "4i", 0.2666, 0, 0.4891], ["O", "4i", 0.2977, 0, 0.8158], ["O", "8j", -0.0089, 0.3095, 0.7639]], "relaxed_in": "r²SCAN", "starting_structure": "a calculated one from the Open Quantum Materials Database"}, "values": {"gap_slope_with_pressure_meV_per_GPa": 8.0, "gap_slope_with_log_volume_eV": -0.41, "least_direct_gap_slope_with_log_volume_eV": -0.44, "hydrostatic_bulk_modulus_GPa": 52.1}, "ground_state": {"method": "r²SCAN", "program": "dft", "energy_above_hull_meV_per_atom": 50, "band_gap_eV": 5.35, "magnetic_order": "none"}, "notes_on_the_results": {"notes": ["With 2% less and more volume (steps of 0.02 in ln V), and the shape and atoms relaxed, the pressure changes by +1.02 and −1.06 GPa, which is a bulk modulus of 52.1 GPa. Each 1% of volume changes a by 0.32%, b by 0.29% and c by 0.85%, and the angles too.", "The r²SCAN gap changes by +5 meV when squeezed and by −12 meV when stretched, so dE/d ln V is −0.41 eV and dE/dP is 8.0 meV per GPa. The two sides differ, so that slope is rough.", "The least direct gap changes by +5 meV when squeezed and by −12 meV when stretched, so its dE/d ln V is −0.44 eV and its dE/dP is 8.5 meV per GPa. The two sides differ, so that slope is rough.", "A slope of under 1 eV in the volume is within the method's error, so even its sign is unsure."]}, "run_times": {"this_property": ["r²SCAN relaxation in a fixed cell, 7 runs (16 atoms, 192 k-points): from 13 s (3 steps) to 19 s (5 steps) on 16 vCPUs (AMD EPYC), summing to 1.9 min.", "r²SCAN single point with band energies, 3 runs (16 atoms, 48 k-points, bands at 60 k-points): 5 to 8 s each on 16 vCPUs (AMD EPYC), summing to 20 s.", "Together these used 36 vCPU-minutes."]}}